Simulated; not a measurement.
{"step": "SiH2I* → SiHI* + H*", "face": "TiSi(210)", "about": "Part of a network of reactions for the thermal atomic layer deposition of TiSi on itself. The slab was cut from the crystal at rev-vdW-DF2's lattice (a = 6.520, b = 3.632, c = 4.994 Å), and is 8.2 Å thick, with its lowest 56% of atoms held and Si outermost. In rev-vdW-DF2 it had the lowest surface energy of 38 endings of 9 low-index faces that aren't polar, each in its smallest cell, at chemical potentials midway between those of the film's equilibria with its two neighbouring solids. In rev-vdW-DF2's tests of this slab with Cl, CO and an adatom, a finer k-mesh than the energies' moved an energy of adsorption by up to 0.005 eV (0.3%), a wider cell (where the site was the same) by 0.006 eV (0.4%), and more held layers by 0.03 eV (1.6%), where the percentages are of those energies' mean size.", "method": "Plane-wave PAW DFT in our DFT code. rev-vdW-DF2 made the structures and vibrations, from starts that learned potentials proposed, and r²SCAN+rVV10, optB88-vdW and RPBE are single points on those structures. optB88-vdW is close kin to rev-vdW-DF2, so their agreement shows little, and RPBE has no dispersion, so it binds large fragments too weakly. A star marks what is adsorbed. Each fragment is alone in its cell on a clean face, where a film that grows is crowded and rough. Energies are electronic, with no zero-point energy unless they say so. The slab is Ti32Si32, with its lowest 36 atoms held, in a cell of 0.97 nm² by 25 Å, with a dipole correction. Its k-mesh is 2×2 shifted for structures and 3×3 shifted for energies, which are extrapolated from a Gaussian smearing of 0.2 eV. Each energy had a search for lower electronic states. rev-vdW-DF2's also tested for a magnet, and the other methods have spin only where it found one. Wavenumbers are with the slab held still, so by the reduced mass the stretch of a bond to one of its atoms is too low, by up to about half where that atom is much the lighter. Reactants and products are each at their lowest found, and apart, from runs that aren't among those timed here. Atoms count as bonded within 1.22 times the sum of their covalent radii plus 0.1 Å, and hollows of different stacking aren't told apart.", "search": "The learned potential PET-MAD began 18 scans and 40 guesses with the bonds half made, and refined the lowest, which it also tried at 24 other places. Another learned potential climbed from 32 copies of the lowest tops. DFT tried 4 of the lowest paths, and a lower one may exist. Moves between sites and conformers are taken to be faster than the step. One calculator jumped between all these structures, which is the likely cause of any warning on its trajectory's energy.", "known_errors": ["Against 15 barriers of small molecules on Ru, Rh, Ir and NiAl, derived from measurements (three are those of functionals that match molecular beams, one of them RPBE), the mean absolute error was 0.41 eV (46% of the mean size) in rev-vdW-DF2, 0.50 (55%) in r²SCAN+rVV10, 0.35 (39%) in optB88-vdW and 0.16 (18%) in RPBE. On average rev-vdW-DF2 put the 7 from the gas 0.56 eV (77%) too low, the 5 splittings on the surface 0.29 eV (31%) too low and the 3 recombinations 0.28 eV (22%) too high. In rev-vdW-DF2, 29 differences between them of over 0.2 eV (0.87 on average) were 58% off, and 86% had the right sign. So rev-vdW-DF2 missed our pass mark (0.2 eV and 25%, with differences under 50% off and 85% right in sign). RPBE met it. Trends between faces are barely tested. No measured case had a halogen, a precursor or a large ligand, or was on Mo or a silicide.", "A random 162 steps were searched again on PET-MAD alone, about three times as hard and from another seed. In rev-vdW-DF2 its top was over 0.1 eV lower (about 14% of a typical barrier) in 24, and that much higher in 11. Only 10 of the lower ones were converged saddles that lead to the products, and those were at most 0.5 eV lower.", "As a test of the program alone, VASP made r²SCAN+rVV10 single points on the same structures for 1099 steps of smaller fragments without spin. Its barriers differed from our DFT code's by a mean 0.004 eV (0.6% of their mean size), and by at most 0.03."], "outcome": "The top is a saddle that was converged on DFT's forces, with a negative curvature along its mode. DFT relaxations from its two sides gave the structures before and after it. Those could stop at 0.05 eV/Å, so either may be a shelf and no true minimum.", "top_above_the_reactants_eV": {"rev-vdW-DF2": 0.41, "r²SCAN+rVV10": 0.39, "optB88-vdW": 0.45, "RPBE": 0.38, "range": "0.07 eV, 17% of their mean size (0.06 eV without RPBE)"}, "reaction_energy_eV": {"rev-vdW-DF2": 0.04, "r²SCAN+rVV10": 0.1, "optB88-vdW": 0.11, "RPBE": 0.17, "range": "0.13 eV, 124% of their mean size (0.07 eV without RPBE)", "signs": "agree"}, "rates": {"about": "By transition-state theory, at kT/h over the highest in free energy of the top and the two sides, with no tunnelling, diffusion or count of equivalent paths. Where two fragments meet, a constant is per site, and is to be multiplied by both coverages. The adsorbate's atoms vibrate harmonically on a rigid slab, with imaginary modes and those under 50 cm⁻¹ raised to that, which understates the entropy of what is loosely bound.", "°C": [200, 300, 400], "forward": {"rev-vdW-DF2_zero_point_change_to_the_top_eV": -0.04, "rev-vdW-DF2_prefactor_over_the_top_at_300_°C_per_s": "4.4e+12", "log10_rate_constant_per_s": {"rev-vdW-DF2": [8.7, 9.4, 9.9], "r²SCAN+rVV10": [8.9, 9.5, 10.0], "optB88-vdW": [8.3, 9.1, 9.6], "RPBE": [8.9, 9.6, 10.1], "range": [0.6, 0.5, 0.5], "range_without_RPBE": [0.6, 0.4, 0.4]}}, "backward": {"rev-vdW-DF2_zero_point_change_to_the_top_eV": -0.01, "rev-vdW-DF2_prefactor_over_the_top_at_300_°C_per_s": "7.7e+12", "log10_rate_constant_per_s": {"rev-vdW-DF2": [9.0, 9.8, 10.3], "r²SCAN+rVV10": [9.8, 10.4, 10.8], "optB88-vdW": [9.4, 10.1, 10.5], "RPBE": [10.7, 11.1, 11.4], "range": [1.7, 1.3, 1.1], "range_without_RPBE": [0.8, 0.6, 0.5]}}}, "in_rev-vdW-DF2": {"apart": {"SiH2I*": "Si to 1 Si and 2 Ti; H to 1 Ti; I to 1 Ti", "H*": "H to 1 Si and 2 Ti", "SiHI*": "Si to 2 Si and 2 Ti; H to 1 Ti; I to 1 Ti"}, "along_the_path": {"before": {"eV_against_the_top_on_the_structures_mesh": -0.15, "parting_Si1–H2_Å": 1.59, "bonded": "Si to 1 Si and 2 Ti; H to 1 Ti; I to 1 Ti"}, "top": {"eV_against_the_top_on_the_structures_mesh": 0.0, "parting_Si1–H2_Å": 1.72, "bonded": "Si to 1 Si and 2 Ti; H to 1 Ti; I to 1 Ti"}, "after": {"eV_against_the_top_on_the_structures_mesh": -0.11, "parting_Si1–H2_Å": 2.29, "bonded": "Si to 1 Si and 2 Ti; H to 2 Ti; I to 1 Ti"}}, "at_the_top": {"bonds_to_the_slab_Å": {"Si1–Si(s)": [2.4], "Si1–Ti(s)": [2.5, 2.83], "H2–Ti(s)": [1.83], "I4–Ti(s)": [2.87]}, "own_bonds_Å": {"Si1–H2": 1.72, "Si1–H3": 1.49, "Si1–I4": 2.68}, "bader_charge_e": -0.64, "bader_charges_e": {"Si1": 0.94, "H2": -0.53, "H3": -0.6, "I4": -0.44}, "work_function_eV": {"clean": 4.59, "with_it": 4.48}, "d_band_centre_of_the_bonded_atoms_when_clean_eV": 1.05, "largest_move_of_a_slab_atom_Å": 0.21, "wavenumbers_cm-1": "145i 29 52 99 206 282 313 443 703 919 1441 2129", "structure_Å": "Si1 0.00 0.00 1.47; H2 1.48 -0.62 0.85; H3 0.63 0.42 2.75; I4 -2.44 -0.08 2.57; Ti(s) 0.67 -0.87 -0.77; Ti(s) -2.21 0.45 -0.24; Si(s) -0.04 1.92 0.02"}}, "run_times": ["a search for a fragment's poses with the learned potential PET-MAD (68 atoms): 133 s on 16 vCPUs (AMD EPYC).", "a search for a step's saddles with the learned potential PET-MAD (68 atoms): 1,212 s on 16 vCPUs (Intel Xeon).", "rev-vdW-DF2 search for a saddle and its ends in our DFT code, with the learned potential PET-MAD choosing the steps, 2 runs (68 atoms): 567 to 573 s each on 16 vCPUs (Intel Xeon).", "rev-vdW-DF2 relaxation of a slab in our DFT code (64 atoms): 52 s on 16 vCPUs (Intel Xeon).", "rev-vdW-DF2 single point on a slab in our DFT code, with a search for lower electronic states, 3 runs (64 to 68 atoms): 60 to 423 s each on 16 vCPUs (AMD EPYC, Intel Xeon).", "r²SCAN+rVV10 single point on a slab in our DFT code, with a search for lower electronic states, 2 runs (64 to 68 atoms): 143 to 346 s each on 16 vCPUs (AMD EPYC, Intel Xeon).", "optB88-vdW single point on a slab in our DFT code, with a search for lower electronic states, 2 runs (64 to 68 atoms): 41 to 72 s each on 16 vCPUs (AMD EPYC, Intel Xeon).", "RPBE single point on a slab in our DFT code, with a search for lower electronic states, 2 runs (64 to 68 atoms): 32 to 53 s each on 16 vCPUs (Intel Xeon).", "searches for saddles and their ends with a learned potential, and not DFT (68 atoms): 18 s on one shared H100.", "rev-vdW-DF2 force constants of an adsorbate by finite differences in our DFT code (68 atoms): 415 s on 16 vCPUs (Intel Xeon)."]}